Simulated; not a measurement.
{"formula": "BaCeAuSe3", "space_group": "Cmcm", "property": "Mössbauer parameters", "of": {"nucleus": "197Au"}, "method": {"name": "r²SCAN+rVV10", "program": "dft", "known_error": "Those of linear gold(I) were 11 to 38% too small, and those of square-planar gold(III) up to 1.9 mm/s off, most of all where the measured one is near zero. These runs use the DFT code's usual PAW data, as the ground state did."}, "notes": ["The hyperfine field rests on the calculated magnetic order, leaves out its orbital and dipolar parts, which can be as large, and isn't given as a value. It has hardly been tested at this nucleus, and may be several times off.", "Spin–orbit coupling is left out, which can move the gradients at and beside Ce and Au. In our tests it moved some heavy elements' by next to nothing, and Bi's in Bi₂Se₃ by over half.", "The gradients are those of the magnetic state, whose order, uneven filling of the orbitals or slight distortion can give a site a gradient or an asymmetry that the structure's symmetry forbids.", "The remaining notes are on the crystal's structure and ground state.", "r²SCAN leaves the 4f electron of trivalent Ce at the Fermi level, which can make an insulator a metal. A partly filled 4f shell has several states in r²SCAN, and a calculation can end in one that is up to 0.1 eV per atom above the lowest.", "r²SCAN+rVV10 can choose the wrong magnetic order, or give one to a crystal that really has none."], "caution": "The crystal's structure or ground state is in some doubt; see the notes after the results.", "structure": {"cell": {"a": 4.314, "b": 14.122, "c": 10.953}, "sites": [["Ba", "4c", 0, 0.2495, 0.25], ["Ce", "4a", 0, 0, 0], ["Au", "4c", 0, 0.5342, 0.25], ["Se", "4c", 0, 0.9201, 0.25], ["Se", "8f", 0, 0.3579, 0.5574]], "relaxed_in": "r²SCAN+rVV10", "starting_structure": "a calculated one from the Open Quantum Materials Database"}, "values": {"sites": {"Au": {"isomer_shift_mm_per_s": null, "quadrupole_splitting_mm_per_s": -1.1, "Vzz_1e21_V_per_m2": -9.6, "asymmetry": 0.72, "Vzz_axis": "along c", "contact_hyperfine_field_T": null}}}, "ground_state": {"method": "r²SCAN+rVV10", "program": "dft", "energy_above_hull_meV_per_atom": 0, "magnetic_order": "antiferromagnetic", "kind_of_order_is_decided_in_this_method": false}, "notes_on_the_results": {"notes": ["The parameters are for atoms at rest. Velocities are for the γ ray of 77.3 keV. The splitting has the sign of eQVzz, for the ground level's tabulated quadrupole moment Q of +547 mb (Stone, IAEA, INDC(NDS)-0833, 2021).", "At Au the isomer shift comes out as −1.05 mm/s.", "At Au the calculation gives a contact hyperfine field of zero.", "By Löwdin's projections in the DFT code, Au's d orbitals hold 9.72 electrons, and dxy + dx²−y² − (dxz + dyz)/2 − dz² is +0.02, with z along the axis of Vzz. These counts move charge from anions to cations, so they compare only between sites with like neighbours, and to about 0.03 electron. A positive imbalance makes Vzz more positive, but uneven p orbitals, which aren't counted, often outweigh it.", "The isomer shift is against a source in Pt, from the density at the nucleus by a straight line that is fitted to the measured shifts of 12 sites. It misses those by nearly a fifth of their range, so the shift isn't given as a value.", "The remaining notes are on the crystal's structure and ground state.", "The magnetic order is undecided, since the states that were compared may fill their orbitals differently.", "Beside the open 4f shell of trivalent Ce, the gap in r²SCAN+rVV10 usually opens at the 4f levels, and one of this size was typically a third of HSE06's in our tests."]}, "run_times": {"this_property": ["r²SCAN+rVV10 single point with electric field gradients (24 atoms, 60 k-points, spin-polarised): 1.7 min on 16 vCPUs (Intel Xeon).", "r²SCAN+rVV10 single point (24 atoms, 60 k-points, spin-polarised): 1.9 min on 16 vCPUs (Intel Xeon).", "Together these used 57 vCPU-minutes."]}}